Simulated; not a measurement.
{"formula": "BaAu6Sb4", "space_group": "P-6", "property": "electric field gradients and quadrupole couplings", "method": {"name": "r²SCAN", "program": "dft", "known_error": "These runs use's own PAW data, which differ from the ground state's."}, "notes": ["The gradients are for atoms at rest. Vzz is the tensor's principal value of largest size. A coupling is the size of eQVzz/h, for the isotope's tabulated quadrupole moment Q (Stone, IAEA, INDC(NDS)-0833, 2021). A site's number counts its element's sites in the structure's order.", "Spin–orbit coupling is left out, which can move the gradients at and beside Au and Sb. In our tests it moved some heavy elements' by next to nothing, and Bi's in Bi₂Se₃ by over half."], "caution": "Some of these results are doubtful; see the notes after them.", "structure": {"cell": {"a": 8.119, "c": 4.703}, "sites": [["Ba", "1a", 0, 0, 0], ["Au", "3j", 0.5423, 0.0872, 0], ["Au", "3k", 0.0805, 0.3723, 0.5], ["Sb", "1c", "1/3", "2/3", 0], ["Sb", "3k", 0.3694, 0.3021, 0.5]], "relaxed_in": "r²SCAN", "starting_structure": "a calculated one from the Alexandria database"}, "values": {"sites": {"Ba": {"Vzz_1e21_V_per_m2": -2.42, "asymmetry": 0.0, "isotope": "137Ba", "quadrupole_coupling_size_MHz": 13.8, "highest_NQR_line_MHz": 6.91}, "Au1": {"Vzz_1e21_V_per_m2": -11.8, "asymmetry": 0.89, "Vzz_axis": "along c", "isotope": "197Au", "quadrupole_coupling_size_MHz": 156, "highest_NQR_line_MHz": 88.0}, "Au2": {"Vzz_1e21_V_per_m2": -16.0, "asymmetry": 0.25, "Vzz_axis": "at right angles to c (towards a neighbouring Sb)", "isotope": "197Au", "quadrupole_coupling_size_MHz": 211, "highest_NQR_line_MHz": 107}, "Sb1": {"Vzz_1e21_V_per_m2": 5.96, "asymmetry": 0.0, "isotope": "121Sb", "quadrupole_coupling_size_MHz": 78.2, "highest_NQR_line_MHz": 23.5}, "Sb2": {"Vzz_1e21_V_per_m2": 9.15, "asymmetry": 0.44, "isotope": "121Sb", "quadrupole_coupling_size_MHz": 120, "highest_NQR_line_MHz": 34.8}}}, "ground_state": {"method": "r²SCAN", "program": "dft", "energy_above_hull_meV_per_atom": 75, "magnetic_order": "none"}, "notes_on_the_results": {"notes": ["By Löwdin's projections in the DFT code, Au1's d orbitals hold 9.70 electrons, and dxy + dx²−y² − (dxz + dyz)/2 − dz² is +0.06, with z along the axis of Vzz; Au2's d orbitals hold 9.68 electrons, and dxy + dx²−y² − (dxz + dyz)/2 − dz² is +0.07, with z along the axis of Vzz. These counts move charge from anions to cations, so they compare only between sites with like neighbours, and to about 0.03 electron. A positive imbalance makes Vzz more positive, but uneven p orbitals, which aren't counted, often outweigh it.", "The gradient at Au1 and Au2 is less sure than the known error says. Those of linear gold(I) were 11 to 38% too small, and those of square-planar gold(III) up to 1.9 mm/s off, most of all where the measured one is near zero.", "At Ba, Sb1 and Sb2, a coarser mesh of k-points may change the gradient by up to a quarter, or by 0.04 × 10²¹ V/m² where it is small.", "Where the asymmetry is near 1, Vzz's sign and axis say little."]}, "run_times": {"this_property": ["r²SCAN single point with electric field gradients (11 atoms, 896 k-points): 4.1 min on 4 vCPUs (Intel Xeon).", "r²SCAN single point with electric field gradients on a coarser k-mesh as a check (11 atoms, 396 k-points): 31 s on 4 vCPUs (Intel Xeon).", "r²SCAN single point (11 atoms, 396 k-points): 94 s on 4 vCPUs (Intel Xeon).", "Together these used 25 vCPU-minutes."]}}